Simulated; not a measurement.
{"title": "Sn dissolved in TiC", "series": ["Guests in TiC, between the sites", "Guests in TiC, on the C site", "Guests in TiC, on the Ti site", "Sn in conducting carbides, between the sites", "Sn in conducting carbides, on a metal's site", "Sn in conducting carbides, on a non-metal's site"], "method": "Plane-wave PAW DFT in our DFT code, in a neutral periodic cell of the ideal crystal, of fixed size, at 0 K, with no zero-point energy or spin–orbit coupling. The learned potential PET-OMat-S 1.0 proposed starting structures, and gives none of the values. r²SCAN relaxed them with quicker settings: a 2×2×2 k-mesh, a smearing of 0.2 eV, coarser grids, larger cores for a host's late metals, and plane waves that fade out around 390 eV. r²SCAN's energies are single points at those structures, on a 6×6×6 mesh (interpolated from a coarser one) with that cutoff at 390 eV and a search for lower electronic and magnetic states, and are extrapolated from a smearing of 0.1 eV to none. PBEsol, RPBE and optB86b-vdW gave single points on the coarse mesh, with spin only where r²SCAN has moments and with those structures stretched to each one's own lattice, and take r²SCAN's correction for the mesh.", "definitions": "A solution energy is that of putting one guest atom in the crystal, and is positive where that costs energy. The guest comes from white (β) Sn. A removed host atom goes to a reservoir at either of two limits. Each is where the host meets that pure element (hexagonal close-packed Ti; diamond) or, if that comes first, where the other element's vacancies cost nothing. Each method has its own limits, which are named as in r²SCAN. These are outer bounds, which ignore antisites, the host's other compounds and any that the guest would form. A relaxation volume is by how much the defect would swell a free crystal, from the cell's pressure. The strain energy is roughly what that swelling would take off the solution energy, and hasn't been taken off. A route's highest saddle includes the making of any vacancy, and so is its activation energy in equilibrium, along its easiest direction. Routes and sites that aren't listed aren't compared, and may be lower.", "known_errors": "These solution energies haven't been checked against measurements. Interstitials' barriers in compounds haven't been checked against measurements. In compounds, activation energies were on average 51% off the measured ones, and 9 of 10 were too high. That misses our mark for the values. In tests, a final mesh 1.6 times as dense moved 9 solution energies by 0.03 eV on average (0.9% of their size, and 0.06 eV at most). Cells of twice the size moved 15 solution energies by 0.05 eV on average (1.4% of their size, and 0.19 eV at most). VASP in our DFT code's place moved 9 solution energies by 0.01 eV on average (0.3% of their size, and 0.03 eV at most).", "host": {"name": "TiC", "structure": "rock salt", "space_group": "Fm-3m (225)", "r²SCAN lattice constants, Å": [4.328, 4.328, 4.328], "r²SCAN bulk modulus, GPa": 263, "supercell": "128 sites, at least 12.24 Å from their images", "formation energy, eV per atom": {"r²SCAN": -1.04, "PBEsol": -0.93, "RPBE": -0.88, "optB86b-vdW": -0.97}, "r²SCAN mean Bader charges, e": {"Ti": 1.79, "C": -1.79}, "r²SCAN chemical potentials, in eV from the pure elements'": {"Ti-rich (where C vacancies cost nothing)": {"Ti": -1.29, "C": -0.8}, "C-rich": {"Ti": -2.09, "C": 0.0}}}, "sites": {"on the Ti site": {"solution energy, eV": {"against pure Ti": {"r²SCAN": 6.52, "PBEsol": 6.59, "RPBE": 6.38, "optB86b-vdW": 6.62}, "Ti-rich (where C vacancies cost nothing)": {"r²SCAN": 5.23, "PBEsol": 5.4, "RPBE": 5.11, "optB86b-vdW": 5.55}, "C-rich": {"r²SCAN": 4.43, "PBEsol": 4.73, "RPBE": 4.61, "optB86b-vdW": 4.69}}, "agreement": "r²SCAN, PBEsol, RPBE and optB86b-vdW put its value against pure Ti from 6.38 to 6.62 eV, a spread of 4% of r²SCAN's value.", "in r²SCAN": {"guest's nearest atoms' distances, Å": {"C": [2.24, 2.24, 2.24, 2.24, 2.24, 2.24]}, "guest's Bader charge, e": 1.84, "guest's Bader volume, Å³": 11.0, "guest's moment, μB": 0.0, "relaxation volume, Å³": 6.4, "those distances in the perfect crystal, Å": {"C": [2.16, 2.16, 2.16, 2.16, 2.16, 2.16]}, "guest's distance from the site, Å": 0.0, "largest move of a host atom, Å": 0.08, "strain energy of the fixed cell, eV": 0.03, "atoms around the guest (x y z from it, Å)": "C -2.24 0.00 0.00; C 0.00 0.00 2.24; C 0.00 -2.24 0.00; C 0.00 2.24 0.00; C 0.00 0.00 -2.24; C 2.24 0.00 0.00; Ti -2.18 -2.18 0.00; Ti -2.18 0.00 -2.18; Ti 0.00 2.18 2.18; Ti 2.18 2.18 0.00; Ti -2.18 0.00 2.18; Ti 2.18 0.00 2.18; Ti 0.00 -2.18 -2.18; Ti 0.00 -2.18 2.18; Ti 0.00 2.18 -2.18; Ti -2.18 2.18 0.00; Ti 2.18 -2.18 0.00; Ti 2.18 0.00 -2.18"}}, "on the C site": {"solution energy, eV": {"against pure C": {"r²SCAN": 6.87, "PBEsol": 6.4, "RPBE": 6.45, "optB86b-vdW": 6.51}, "Ti-rich (where C vacancies cost nothing)": {"r²SCAN": 6.06, "PBEsol": 5.73, "RPBE": 5.95, "optB86b-vdW": 5.65}, "C-rich": {"r²SCAN": 6.87, "PBEsol": 6.4, "RPBE": 6.45, "optB86b-vdW": 6.51}}, "agreement": "r²SCAN, PBEsol, RPBE and optB86b-vdW put its value against pure C from 6.40 to 6.87 eV, a spread of 7% of r²SCAN's value.", "in r²SCAN": {"guest's nearest atoms' distances, Å": {"Ti": [2.45, 2.45, 2.45, 2.45, 2.45, 2.45], "C": [3.08, 3.08, 3.08, 3.08, 3.08, 3.08, 3.08, 3.08, 3.08, 3.08, 3.08, 3.08]}, "guest's Bader charge, e": -0.24, "guest's Bader volume, Å³": 17.9, "guest's moment, μB": 0.0, "relaxation volume, Å³": 18.7, "those distances in the perfect crystal, Å": {"Ti": [2.16, 2.16, 2.16, 2.16, 2.16, 2.16]}, "guest's distance from the site, Å": 0.0, "largest move of a host atom, Å": 0.29, "strain energy of the fixed cell, eV": 0.22, "atoms around the guest (x y z from it, Å)": "Ti -2.45 0.00 0.00; Ti 0.00 0.00 -2.45; Ti 0.00 -2.45 0.00; Ti 2.45 0.00 0.00; Ti 0.00 0.00 2.45; Ti 0.00 2.45 0.00; C -2.18 0.00 -2.18; C -2.18 -2.18 0.00; C 0.00 -2.18 -2.18; C 2.18 2.18 0.00; C 0.00 2.18 2.18; C 2.18 0.00 2.18; C 0.00 2.18 -2.18; C 2.18 0.00 -2.18; C 2.18 -2.18 0.00; C -2.18 2.18 0.00; C -2.18 0.00 2.18; C 0.00 -2.18 2.18"}}, "added, as an interstitial": {"solution energy, eV": {"r²SCAN": 9.6, "PBEsol": 9.05, "RPBE": 9.03, "optB86b-vdW": 9.25}, "agreement": "r²SCAN, PBEsol, RPBE and optB86b-vdW put it from 9.03 to 9.60 eV, a spread of 6% of r²SCAN's value.", "in r²SCAN": {"form": "The guest is on a site of C, 0.09 Å from its centre. An atom of C (2.2 Å from the guest) lies off the sites, 1.48 Å from an atom of C.", "guest's nearest atoms' distances, Å": {"C": [2.15], "Ti": [2.42, 2.42, 2.44, 2.5, 2.5, 2.55]}, "guest's Bader charge, e": -0.01, "guest's Bader volume, Å³": 16.7, "guest's moment, μB": 0.0, "relaxation volume, Å³": 26.2, "atoms around the guest (x y z from it, Å)": "C 1.06 -1.54 -1.06; Ti -2.42 -0.02 -0.05; Ti 0.06 -0.01 2.42; Ti 0.08 2.44 -0.07; Ti 0.13 0.05 -2.49; Ti 2.50 0.05 -0.12; Ti -0.16 -2.54 0.16; C 2.10 -2.15 -0.19; C -2.13 -0.01 2.13; C 0.20 -2.16 -2.10; C -2.11 2.16 -0.06; C 0.06 2.17 2.12; C -2.10 -0.01 -2.23; C 2.23 -0.01 2.10; C -2.17 -2.20 -0.04; C 0.04 -2.20 2.17; C 0.07 2.17 -2.24; C 2.25 2.17 -0.07; C 2.34 0.06 -2.34", "strain energy of the fixed cell, eV": 0.43}}}, "compared": {"Ti-rich (where C vacancies cost nothing)": {"lowest of these sites": {"r²SCAN": "Ti site", "PBEsol": "Ti site", "RPBE": "Ti site", "optB86b-vdW": "Ti site"}, "each route's highest saddle over the guest on its lowest site, eV": {"as an interstitial": {"r²SCAN": 8.93, "PBEsol": 8.79, "RPBE": 8.58, "optB86b-vdW": 8.53}, "by C vacancies": {"r²SCAN": 3.62, "PBEsol": 3.07, "RPBE": 3.34, "optB86b-vdW": 2.88}}, "lowest of these routes": {"r²SCAN": "by C vacancies", "PBEsol": "by C vacancies", "RPBE": "by C vacancies", "optB86b-vdW": "by C vacancies"}}, "C-rich": {"lowest of these sites": {"r²SCAN": "Ti site", "PBEsol": "Ti site", "RPBE": "Ti site", "optB86b-vdW": "Ti site"}, "each route's highest saddle over the guest on its lowest site, eV": {"as an interstitial": {"r²SCAN": 9.73, "PBEsol": 9.46, "RPBE": 9.09, "optB86b-vdW": 9.4}, "by C vacancies": {"r²SCAN": 6.02, "PBEsol": 5.08, "RPBE": 4.85, "optB86b-vdW": 5.47}}, "lowest of these routes": {"r²SCAN": "by C vacancies", "PBEsol": "by C vacancies", "RPBE": "by C vacancies", "optB86b-vdW": "by C vacancies"}}}, "run_times": ["r²SCAN relaxation of the perfect supercell, in our DFT code (128 atoms): 61 s on 16 vCPUs (AMD EPYC).", "r²SCAN single points at the full cutoff, on the fine mesh with a search for lower electronic states, and on the coarse mesh, in our DFT code, 8 runs (128 to 129 atoms): 280 to 1,797 s each on 32 vCPUs (AMD EPYC, AMD EPYC 9755, Intel Xeon).", "single points in PBEsol, RPBE, optB86b-vdW, in our DFT code, 4 runs (128 to 129 atoms): 114 to 1,677 s each on 8 vCPUs (AMD EPYC, Intel Xeon).", "relaxations of a reference crystal or molecule in each functional, in our DFT code, 8 runs (2 to 8 atoms): 4 to 49 s each on 8 vCPUs (AMD EPYC).", "a search for single sites' forms with the learned potential PET-OMat-S 1.0, which only proposes structures, 2 runs (128 atoms): 95 s each on 4 vCPUs (AMD EPYC).", "r²SCAN relaxations of one site, in our DFT code, 2 runs (128 atoms): 53 to 93 s each on 8 vCPUs (AMD EPYC).", "a search for forms and paths with the learned potential PET-OMat-S 1.0, which only proposes structures, 2 runs (129 atoms): 1,364 to 1,593 s each on 8 vCPUs (AMD EPYC, Intel Xeon).", "a stretch of the search for the lowest path, which is many r²SCAN relaxations and elastic bands, in our DFT code, 7 runs (129 atoms): 1,375 to 3,110 s each on 16 vCPUs (AMD EPYC, Intel Xeon).", "a search for forms and paths with the learned potential PET-MAD-S 1.6, which only proposes structures (129 atoms): 4,911 s on 8 vCPUs (AMD EPYC)."]}